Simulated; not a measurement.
{"formula": "Pb2Sb2O7", "space_group": "Fd-3m", "property": "Bader charges", "method": {"name": "r²SCAN, with Bader's analysis of the density", "program": "our DFT code", "known_error": "In our tests on over 100 crystals, our DFT code's and VASP's mean charges of an element differed by 0.01 e in the median, and by about 0.3 e at most, in perchlorates, where our DFT code's match a calculation with all the electrons."}, "notes": ["Sites are numbered by element in the order of the structure's list, and are given only where an element's atoms differ by 0.05 e or more.", "A Bader charge is not an oxidation state: in a salt it's usually smaller, and in an alloy it also counts how the atoms share the space.", "Our own script averages the atoms' charges, and gives any maximum of the density on a bond between two like atoms of a non-metal or metalloid to those atoms.", "Electrons between the atoms, as in an electride, count as an atom's unless the density has a maximum there.", "The values leave out spin–orbit coupling.", "The remaining notes are on the crystal's structure and ground state.", "Without a U, r²SCAN can turn an insulating oxide or halide with moments into a metal.", "r²SCAN can give a metal moments that are too large, or that the real one lacks, and can choose the wrong order."], "caution": "The crystal's structure or ground state is in some doubt; see the notes after the results.", "structure": {"origin_choice": 2, "cell": {"a": 10.714}, "sites": [["Pb", "16c", 0, 0, 0], ["Sb", "16d", 0.5, 0.5, 0.5], ["O", "8a", 0.125, 0.125, 0.125], ["O", "48f", 0.4346, 0.125, 0.125]], "relaxed_in": "r²SCAN", "starting_structure": "a calculated one from the Materials Project"}, "values": {"mean_charges_e": {"Pb": 1.44, "Sb": 3.03, "O": -1.28}, "charges_of_unlike_sites_e": {"O1": -1.23, "O2": -1.29}, "mean_basin_volumes_Å3": {"Pb": 19.9, "Sb": 9.4, "O": 13.6}}, "ground_state": {"method": "r²SCAN", "program": "our DFT code", "energy_above_hull_meV_per_atom": 93, "magnetic_order": "ferromagnetic", "kind_of_order_is_decided_in_this_method": false}, "notes_on_the_results": {"notes": ["The remaining notes are on the crystal's structure and ground state.", "Another structure of this formula, one from the Materials Project in space group Ima2, lies 90 meV per atom below the crystal.", "The magnetic order is undecided, since no order with opposed spins was tried."]}, "run_times": {"this_property": ["Our DFT code, r²SCAN single point with Bader charges (22 atoms, 7×7×7 k-mesh, spin-polarised): 26 s on 16 vCPUs (AMD EPYC)."]}}